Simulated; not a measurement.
{"formula": "GeSb2Te4", "space_group": "R3m", "property": "Mössbauer parameters", "of": {"nucleus": "121Sb"}, "method": {"name": "r²SCAN+rVV10", "program": "dft", "known_error": "These runs use's own PAW data, which differ from the ground state's."}, "notes": ["The parameters are for atoms at rest. Velocities are for the γ ray of 37.13 keV. The coupling is eQVzz, for the ground level's tabulated quadrupole moment Q of −543 mb (Stone, IAEA, INDC(NDS)-0833, 2021). A site's number counts its element's sites in the structure's order.", "Spin–orbit coupling is left out, which can move the gradients at and beside Sb and Te. In our tests it moved some heavy elements' by next to nothing, and Bi's in Bi₂Se₃ by over half.", "The remaining notes are on the crystal's structure and ground state.", "Without spin–orbit coupling, a narrow gap in r²SCAN+rVV10 of a compound of Sb, Te, Hg or Tl can be too wide as well as too narrow.", "With spin–orbit coupling a gap in r²SCAN+rVV10 is usually too narrow, so it needn't be nearer the real one than the gap without."], "caution": "The crystal's structure or ground state is in some doubt; see the notes after the results.", "values": {"sites": {"Sb1": {"isomer_shift_mm_per_s": -5.88, "quadrupole_coupling_mm_per_s": -0.43, "Vzz_1e21_V_per_m2": 0.98, "asymmetry": 0, "Vzz_axis": "along c"}, "Sb2": {"isomer_shift_mm_per_s": -6.04, "quadrupole_coupling_mm_per_s": -1.06, "Vzz_1e21_V_per_m2": 2.42, "asymmetry": 0, "Vzz_axis": "along c"}}, "mean_isomer_shift_mm_per_s": -5.96}, "structure": {"cell": {"a": 4.243, "c": 41.948}, "sites": [["Ge", "3a", 0, 0, 0], ["Sb", "3a", 0, 0, 0.1452], ["Sb", "3a", 0, 0, 0.5739], ["Te", "3a", 0, 0, 0.2821], ["Te", "3a", 0, 0, 0.4379], ["Te", "3a", 0, 0, 0.7], ["Te", "3a", 0, 0, 0.8603]], "relaxed_in": "r²SCAN+rVV10", "starting_structure": "a calculated one from the Materials Project"}, "ground_state": {"method": "r²SCAN+rVV10", "program": "dft", "energy_above_hull_meV_per_atom": 15, "magnetic_order": "none"}, "notes_on_the_results": {"notes": ["By Löwdin's projections in the DFT code, Sb1's valence shell holds 1.92 s and 2.79 p electrons, of which the p orbital along the axis of Vzz holds 0.92 electrons, and the two across it 0.93 each on average; Sb2's valence shell holds 1.92 s and 2.79 p electrons, of which the p orbital along the axis of Vzz holds 0.92 electrons, and the two across it 0.94 each on average. These counts move charge from anions to cations, so they compare only between sites with like neighbours, and to about 0.03 electron. In our tests an imbalance of under 0.2 electron followed the gradient poorly. In a few test crystals an s electron was worth about −19 mm/s of shift, and a p electron +1.", "The isomer shift is against InSb, from the density at the nucleus by a straight line that is fitted to the measured shifts of 16 sites. How well it ranks similar crystals hasn't been tested.", "The remaining notes are on the crystal's structure and ground state.", "Another structure of this formula, one from Alexandria in space group R-3m, lies 7 meV per atom below the crystal."]}, "run_times": {"this_property": ["r²SCAN+rVV10 single point with electric field gradients (7 atoms, 2,000 k-points): 86 s on 4 vCPUs (Intel Xeon).", "r²SCAN+rVV10 single point with electric field gradients on a coarser k-mesh as a check (7 atoms, 1,024 k-points): 57 s on 4 vCPUs (Intel Xeon).", "r²SCAN+rVV10 single point (7 atoms, 196 k-points): 24 s on 4 vCPUs (AMD EPYC).", "Together these used 11 vCPU-minutes."]}}